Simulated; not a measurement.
{"formula": "CH8GaN", "space_group": "C2/c", "property": "refractive index and optical absorption", "method": {"name": "r²SCAN+rVV10 by independent particles, moved to HSE06's gap, without excitons, local fields, phonons or spin–orbit coupling", "program": "dft", "known_error": "In our tests on three crystals of molecules or rare-gas atoms the refractive index was 6 to 9% too high, partly because their relaxed cells are denser than the measured ones."}, "notes": ["The onsets rest on HSE06's gap, which is too narrow in such crystals, and leave out excitons, which lower a real edge and so take back much of that error, or reverse it. In our two tests, that gap lay 0.3 and 0.4 eV above the measured edge of absorption.", "The remaining notes are on the crystal's structure and ground state.", "In a crystal of molecules, the gap in r²SCAN+rVV10 was typically 35 to 45% narrower than by G₀W₀ in our tests."], "values": {"refractive_index_at_long_wavelengths": 1.62, "electronic_permittivity": 2.62, "refractive_index_at_589_nm": 1.64, "refractive_index_at_589_nm_by_polarisation": {"at 5° from c": 1.61, "along b": 1.64, "nearly perpendicular to the bc plane": 1.67}, "birefringence_at_long_wavelengths": 0.052, "birefringence_at_589_nm": 0.057, "abbe_number": 40, "onset_of_direct_absorption_at_1_per_μm_eV": 6.59, "onset_above_band_gap_eV": 0.17, "onset_of_direct_absorption_at_10_per_μm_eV": 6.79, "direct_absorption_at_589_nm_per_μm": 0, "efficiency_of_an_ideal_solar_cell_0.5_μm_thick_by_direct_absorption_percent": 0.0}, "structure": {"cell": {"a": 18.355, "b": 4.831, "c": 12.082, "beta": 129.73}, "sites": [["N", "8f", 0.1115, 0.1419, 0.1913], ["H", "8f", 0.0471, 0.0478, 0.1376], ["H", "8f", 0.052, 0.1779, 0.9072], ["H", "8f", 0.0777, 0.4832, 0.2588], ["H", "8f", 0.0881, 0.3538, 0.5489], ["H", "8f", 0.126, 0.1962, 0.3793], ["H", "8f", 0.1603, -0.0147, 0.2369], ["H", "8f", 0.2002, 0.4093, 0.3677], ["H", "8f", 0.2274, 0.3096, 0.1253], ["Ga", "8f", 0.1198, 0.3442, 0.0517], ["C", "8f", 0.13, 0.3174, 0.3071]], "relaxed_in": "r²SCAN+rVV10", "starting_structure": "a measured one from the Crystallography Open Database"}, "ground_state": {"method": "r²SCAN+rVV10", "program": "dft", "energy_above_hull_meV_per_atom": 110, "magnetic_order": "none"}, "notes_on_the_results": {"notes": ["Every transition is moved up by 0.84 eV, which makes the least direct gap 6.42 eV, as in HSE06. That is also its band gap.", "The transition across r²SCAN+rVV10's least direct gap, at Γ, is forbidden or nearly so: its Kane energy 2|p|²/m is under 0.01 eV. The first transition at that point whose mean Kane energy is 1 eV or more lies 0.15 eV higher.", "Some polarisation reaches 1 per μm at 6.55 eV, and at 6.76 eV all of them do, a spread of 0.21 eV. The first polarisation lies along b and the last at 7° from c, 90° apart.", "Up to 13 eV, the mean ε₂, smoothed by 0.1 eV, has peaks of 4.3 at 8.2 eV and 2.5 at 10.8 eV.", "The remaining notes are on the crystal's structure and ground state.", "Its volume ends 7% smaller than in the measured structure from which it began. The calculation leaves out thermal and zero-point expansion."]}, "run_times": {"this_property": ["HSE06 single point with band energies (44 atoms, 24 k-points, bands at 6 k-points): 25 s on 16 vCPUs (AMD EPYC).", "r²SCAN+rVV10 single point with independent-particle optics (44 atoms, 40 k-points, 20-point k-mesh for the optics, 169 bands, k·p interpolation between the k-points): 36 s on 16 vCPUs (AMD EPYC).", "r²SCAN+rVV10 single point with independent-particle optics (44 atoms, 40 k-points, 1 k-point for the optics, 75 empty bands): 15 s on 16 vCPUs (AMD EPYC).", "Together these used 20 vCPU-minutes."]}}